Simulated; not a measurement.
{"formula": "LaSnOSe2", "space_group": "P4/nmm", "property": "relaxed structure and formation energy", "method": {"name": "r²SCAN+rVV10", "program": "dft", "known_error": "On layered crystals in our tests, it missed measured formation enthalpies by 0.08 eV per atom and volumes by 1.9% on average. Its competing phases and elements may have used any of our builds. Put on one zero, their energies agreed within 0.13 meV per atom in nine of ten, but about one magnetic run in fifty ended in another state."}, "notes": ["A learned potential took the relaxation's first steps, and DFT finished it. No distortion of lower symmetry was looked for, except any that an order of spins or orbitals brings, so the crystal may be unstable against one.", "The values with spin–orbit coupling rest on a further run, with no atom moved. All the others leave it out.", "The hull is built from a list of measured and predicted phases of these elements, in the same method. Most of those were relaxed by a learned potential and then loosely by DFT, which in a few left the potential's cell as it was.", "The states at the Fermi level are averaged over about 0.1 eV.", "A label such as Se1 counts that element's sites, in the structure's order.", "Our list of phases has no other structure of this formula, so none was compared."], "structure": {"origin_choice": 2, "cell": {"a": 4.018, "c": 14.625}, "sites": [["La", "2c", 0.25, 0.25, 0.0859], ["Sn", "2c", 0.25, 0.25, 0.6323], ["O", "2a", 0.75, 0.25, 0], ["Se", "2c", 0.25, 0.25, 0.4012], ["Se", "2c", 0.25, 0.25, 0.8058]], "relaxed_in": "r²SCAN+rVV10", "before_relaxation": {"source": "a calculated one from the Alexandria database", "space_group": "P4/nmm", "origin_choice": 2, "cell": {"a": 4.036, "c": 15.252}, "sites": [["La", "2c", 0.25, 0.25, 0.0826], ["Sn", "2c", 0.25, 0.25, 0.6426], ["O", "2a", 0.75, 0.25, 0], ["Se", "2c", 0.25, 0.25, 0.3993], ["Se", "2c", 0.25, 0.25, 0.8111]]}}, "values": {"formation_energy_eV_per_atom": -1.923, "energy_above_hull_meV_per_atom": 36, "cohesive_energy_eV_per_atom": 5.11, "band_gap_eV": 0.0, "states_at_fermi_level_per_eV_per_atom": 0.16, "unenhanced_sommerfeld_coefficient_mJ_per_K2_per_mol_of_atoms": 0.39, "density_g_per_cm3": 6.07, "volume_Å3_per_atom": 23.61, "magnetic_order": "none", "formation_energy_with_spin_orbit_eV_per_atom": -1.921, "band_gap_with_spin_orbit_eV": 0.0, "states_at_fermi_level_with_spin_orbit_per_eV_per_atom": 0.17, "dimensions_of_bonding": 2, "is_polar": false, "nearest_neighbours_Å": {"La–O": 2.37, "Sn–Se": 2.54}, "neighbours": {"La": "4 O at 2.37 Å and 4 Se at 3.25 Å [1 more Se at 4.10 Å]", "Sn": "6 Se (1 at 2.54, 4 at 2.88 and 1 at 3.38 Å)", "O": "4 La at 2.37 Å", "Se1": "5 Sn (4 at 2.88 and 1 at 3.38 Å)", "Se2": "1 Sn at 2.54 Å and 4 La at 3.25 Å"}, "shortest_distances_of_other_pairs_Å": {"La–La": 3.79}, "lowest_mixture_of_other_formulas": [{"formula": "La2SnO2Se3", "space_group": "Pnma", "share_of_atoms": 0.8, "formation_energy_eV_per_atom": -2.33, "structure_is_by_analogy": true}, {"formula": "SnSe", "space_group": "Pnma", "share_of_atoms": 0.2, "formation_energy_eV_per_atom": -0.478, "structure_is_from": "the Materials Project"}], "energy_above_that_mixture_meV_per_atom": 36}, "notes_on_the_results": {"notes": ["Through its 4 O and 4 Se, La shares faces with 4 La, edges with 4 La, and corners with 4 La and 4 Sn. Through its 6 Se, Sn shares edges with 8 Sn, and corners with 4 La and 4 Sn (Sn–Se–Sn 160°).", "The strongest bonds, judged by their lengths, form layers, and the shortest contact between those is Sn–Se at 3.38 Å.", "The formation energy is relative to double hcp La, grey Sn, O₂ molecules and trigonal Se.", "No lower state came from starting with parallel spins."]}, "run_times": {"relaxation_and_ground_state": ["The learned potential PET-MAD, first guess at the structure, which DFT may not use (10 atoms): 17 s on 4 vCPUs (AMD EPYC).", "r²SCAN+rVV10 single point, 4 runs (10 atoms): from 10 s (144 k-points, light settings) to 15 s (144 k-points, spin-polarised, light settings) on 4 vCPUs (AMD EPYC), summing to 50 s.", "r²SCAN+rVV10 relaxation, 2 runs (10 atoms, 7 steps): 15 s (243 k-points) and 20 s (392 k-points) on 16 vCPUs (AMD EPYC).", "r²SCAN+rVV10 single point with band energies (10 atoms, 196 k-points, bands at 111 k-points): 12 s on 16 vCPUs (AMD EPYC).", "r²SCAN+rVV10 single point with density of states (10 atoms, 98 k-points, 784-point k-mesh for the density of states): 9 s on 16 vCPUs (AMD EPYC).", "r²SCAN+rVV10+SOC single point with density of states (10 atoms, 98 k-points, 784-point k-mesh for the density of states): 32 s on 16 vCPUs (AMD EPYC).", "Together these used 28 vCPU-minutes."]}}